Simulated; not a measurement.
{"formula": "Sr3P4", "space_group": "Fdd2", "property": "doping limits", "method": {"name": "r²SCAN+rVV10 supercells of the charged native defects, at one k-point, corrected for their size, and set against HSE06's band edges", "program": "VASP 6.6.1, with our DFT code for the band edges and the permittivity, and pydefect 0.10.1 for the correction", "known_error": "Where two crystals' limits differed by 0.75 eV or more, the one with the lower value had reached the higher measured carrier density in 26 of 26 p-type pairs, mostly against three oxides, and 36 of 47 n-type ones, and in wide gaps the limits can be too hopeful by 0.7 eV or more."}, "notes": ["The limits are from vacancies of Sr and P; the vacancy of a whole P₄ group; interstitial Sr and P; the antisites Sr on P and P on Sr. Net charges are in brackets, with any spin. The elements' usual charges are no guide here, so each is taken with its electrons paired at growing charges of both signs, up to one that is too great for it, and beyond 4 only as far as its ions' full charges lead. One that involves only Sr keeps its usual charge, though. Unpaired electrons are tried where one of those states has a level for them. A listed state needn't be the defect's stable one anywhere in the gap, and at a high charge may include carriers that the host traps beside it. A defect that rebuilds its bonds in a way that wasn't calculated may cost less, which would make a limit too hopeful. No group was calculated as an interstitial. The supercell has 56 atoms, and its images lie 11.7 Å apart. There, at one mean-value k-point, away from Γ, VASP relaxed 104 defect structures with PBEsol, and then, with r²SCAN+rVV10, each defect's best at each charge that it held. A relaxation stops, often at its first step in the second functional, once it is predicted to gain under 4 meV more in the first or 8 meV in the second, and that gain is counted. One that runs out of steps may have up to 50 meV left. The size correction (after Kumagai and Oba) uses a static permittivity of 12.3 to 16.3 by axis.", "A limit is the Fermi level at which the first of these native defects costs nothing, and says nothing of whether a dopant dissolves or is shallow."], "caution": "The crystal's structure or ground state is in some doubt; see the notes after the results.", "structure": {"cell": {"a": 14.26, "b": 17.33, "c": 5.833}, "sites": [["Sr", "8a", 0, 0, 0], ["Sr", "16b", 0.0022, 0.1684, 0.5048], ["P", "16b", 0.0808, 0.4988, 1.002], ["P", "16b", 0.0915, 0.1726, 0.9948]], "relaxed_in": "r²SCAN+rVV10", "starting_structure": "a measured one from the Crystallography Open Database"}, "values": {"host_band_gap_eV": 1.5, "p_type_limit_above_valence_band_eV": -0.29, "n_type_limit_below_conduction_band_eV": -0.48, "growth_for_these_limits": "the best for each doping"}, "ground_state": {"method": "r²SCAN+rVV10", "program": "our DFT code", "energy_above_hull_meV_per_atom": 0, "magnetic_order": "none"}, "notes_on_the_results": {"notes": ["Aligned by the mean electrostatic potential, HSE06's valence-band top lies 0.24 eV below r²SCAN+rVV10's, and its conduction-band bottom 0.18 eV above r²SCAN+rVV10's, whose gap is 1.07 eV with the supercell's settings. The chemical potentials are bounded by the crystal's competing phases, calculated in our DFT code with r²SCAN+rVV10 at 0 K. Any lower form of its own formula is ignored.", "p-type limit: −0.29 eV, counted from the valence-band top into the gap, and so inside the band. Only with the Fermi level there would the P vacancy (2+, spin 1/2) and interstitial P (2+, spin 1/2) cost nothing. By HSE06's edges that is too near the edge to tell whether p-type doping is hindered. This is in the growth that favours p-type doping most, with chemical potentials, counted from the elements at 0 K, of −2.13 eV for Sr and −0.44 eV for P.", "In that growth, with the Fermi level at the valence-band top, the formation energies, in the order in which the donors would pin it, are 0.58 eV for the P vacancy (2+, spin 1/2), 0.58 eV for interstitial P (2+, spin 1/2), 0.30 eV for the P vacancy (+), 0.92 eV for interstitial P (3+), 0.48 eV for interstitial P (+), 1.94 eV for Sr on P (3+), 2.77 eV for P on Sr (3+), 6.31 eV for the P₄ vacancy (6+), 5.26 eV for the P₄ vacancy (5+, spin 1/2), 4.30 eV for the P₄ vacancy (4+), 2.35 eV for Sr on P (2+, spin 1/2), 2.39 eV for interstitial Sr (2+), 4.24 eV for the P₄ vacancy (3+, spin 1/2), 1.66 eV for P on Sr (+), 2.50 eV for Sr on P (+) and 5.43 eV for the P₄ vacancy (2+). Where a defect costs more at a greater charge, by these energies it never takes that charge with the Fermi level in the gap. Around the P vacancy (2+, spin 1/2), its nearest P (at first 2.23 Å away) moves about 0.1 Å inwards.", "n-type limit: −0.48 eV, counted from the conduction-band bottom into the gap, and so inside the band. Only with the Fermi level there would the Sr vacancy (2−) and the P vacancy (−) cost nothing. This is in the growth that favours n-type doping most, with chemical potentials, counted from the elements at 0 K, of −1.95 eV for Sr and −0.57 eV for P.", "In that growth, with the Fermi level at the conduction-band bottom, the formation energies, in the order in which the acceptors would pin it, are 0.95 eV for the Sr vacancy (2−), 0.48 eV for the P vacancy (−), 1.84 eV for P on Sr (3−), 3.78 eV for P on Sr (5−), 0.80 eV for interstitial P (−), 2.04 eV for P on Sr (2−, spin 1/2), 4.61 eV for Sr on P (3−), 1.97 eV for the Sr vacancy (−, spin 1/2), 2.48 eV for P on Sr (−) and 3.77 eV for Sr on P (−). Where a defect costs more at a greater charge, by these energies it never takes that charge with the Fermi level in the gap. Around the Sr vacancy (2−), its 8 nearest P (at first 3.02 to 3.26 Å away) move by under 0.05 Å on average.", "The P vacancy (3+), the P₄ vacancy (8+), the P₄ vacancy (7+), Sr on P (5+), Sr on P (4+) and P on Sr (2+) are left out, since each doesn't hold that charge here, and takes electrons from the valence band or from distant atoms. The P vacancy (3−), the P vacancy (2−), the P₄ vacancy (2−), the P₄ vacancy (−), interstitial P (3−), interstitial P (2−), Sr on P (2−) and P on Sr (4−) are left out, since each doesn't hold that charge here, and gives electrons to the conduction band or to distant atoms. Whether a defect holds a charge was tested only in PBEsol or r²SCAN, so a state that is left out might be held with the Fermi level between r²SCAN's band edge and HSE06's. Both limits lie beyond r²SCAN's own band edges, so such a state could pin the Fermi level sooner. A hole or an electron in a wide orbital that is made of a band's own states is taken to move with that band's edge from r²SCAN to HSE06. The formation energies above include that change, which is 0.24 eV for the P vacancy (2+, spin 1/2), 0.36 eV for the P₄ vacancy (2+), 0.49 eV for the P₄ vacancy (6+), 0.49 eV for the P₄ vacancy (5+, spin 1/2), 0.49 eV for interstitial P (3+), 0.24 eV for interstitial P (2+, spin 1/2), 0.49 eV for P on Sr (3+), 0.24 eV for the Sr vacancy (−, spin 1/2), 0.36 eV for Sr on P (−), 0.36 eV for Sr on P (3−) and 0.36 eV for P on Sr (5−).", "The remaining notes are on the crystal's structure and ground state.", "At its size, the gap in r²SCAN+rVV10 is typically 20 to 40% too narrow, by our tests, and can be under half the real one."]}, "run_times": {"this_property": ["Our DFT code, r²SCAN single point, 2 runs (14 atoms): 14 s (24 k-points) and 38 s (160 k-points) on 4 vCPUs (AMD EPYC).", "Our DFT code, r²SCAN single point with band energies (14 atoms, 24 k-points, bands at 45 k-points): 9 s on 16 vCPUs (AMD EPYC).", "Our DFT code, r²SCAN single point with band energies, 3 runs (14 atoms): from 17 s (24 k-points, bands at 15 k-points) to 23 s (24 k-points, bands at 26 k-points) on 4 vCPUs (AMD EPYC), summing to 60 s.", "Our DFT code, HSE06 single point with band energies (14 atoms, 75 k-points, bands at 4 k-points): 4.7 min on 16 vCPUs (AMD EPYC).", "Our DFT code, r²SCAN DFPT Γ-point phonons, permittivity and Born charges with their ground state (14 atoms, 81 k-points, further k-points of its own for the field's response): 76 s on 16 vCPUs (AMD EPYC).", "pydefect, finite-size charge corrections, 131 runs: 2 to 4 s each on 4 vCPUs, summing to 4.8 min.", "Its runs, timed or not, include those on the perfect crystal, and any on an element, but not those behind its hull of competing phases."]}}